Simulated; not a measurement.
{"formula": "Na2Cu3Ge4O12", "space_group": "P-1", "property": "phonon spectrum", "method": {"name": "harmonic phonons by finite displacements in r²SCAN", "program": "The DFT code for the forces and phonopy 4.13 for the interpolation, with our own scripts for the force constants and sums", "known_error": "In our tests of r²SCAN on magnetic insulators, mostly with a U, the highest optical frequency at Γ, without any longitudinal shift, was typically 1% from the measured one and at worst 35% (17 crystals), and the entropy, which lacks the spins' part, up to 22% too low (4)."}, "notes": ["The force constants are from frozen waves at 8 distinct wavevectors, on a superlattice that is at least 10 Å across.", "The LO–TO splitting is from Born charges and ε∞ found by perturbation theory with PBEsol+U, on the crystal as relaxed in PBEsol+U, with a U of 7 eV on Cu, so the longitudinal modes and the highest frequency are less sure than the rest.", "The optical frequencies at Γ are without the shift of the longitudinal modes.", "The sums over the modes are given whether or not the crystal survives to each temperature, and leave out anharmonicity, thermal expansion and the spins' part.", "The forces are those of its calculated ferrimagnetic order at 0 K.", "An instability between the calculated wavevectors could be missed, as could a weak one to a uniform strain.", "The Debye temperature is that of a Debye spectrum with the same mean frequency, and can lie far from the usual one, which rests on the sound waves.", "The dispersion's lines are in the reciprocal axes of the conventional cell, and run from Γ up to the wave that doubles the primitive cell. A point with * is interpolated, which is least sure for the lowest branches, and can make a real mode imaginary. At ζ = 0 the longitudinal modes have their shift for that direction.", "Wavevectors q are in the reciprocal axes of the conventional cell.", "The remaining notes are on the crystal's structure and ground state.", "r²SCAN can choose the wrong magnetic order, or give one to a crystal that really has none."], "caution": "The crystal's structure or ground state is in some doubt; see the notes after the results.", "values": {"has_imaginary_modes": false, "highest_frequency_cm-1": 905, "optical_frequencies_at_gamma_cm-1": [66, 73, 76, 100, 109, 121, 132, 136, 139, 163, 165, 174, 182, 186, 188, 189, 207, 217, 218, 227, 234, 242, 254, 256, 260, 260, 279, 284, 289, 298, 307, 319, 338, 344, 345, 364, 408, 426, 431, 443, 456, 483, 489, 500, 508, 516, 525, 543, 721, 739, 758, 764, 780, 783, 790, 800, 813, 830, 881, 884], "highest_longitudinal_frequency_at_gamma_cm-1": 905, "frequencies_at_zone_boundary_cm-1": {"q = (0, 1/2, 0)": [40, 58, 66, 70, 72, 90, 101, 121, 123, 141, 144, 147, 152, 158, 167, 174, 182, 188, 194, 196, 213, 224, 230, 236, 240, 244, 253, 268, 277, 287, 292, 299, 300, 315, 322, 329, 342, 343, 363, 411, 416, 427, 438, 459, 488, 490, 504, 510, 526, 539, 544, 721, 745, 766, 774, 784, 788, 789, 800, 822, 855, 883, 892], "q = (0, 0, 1/2)": [45, 47, 62, 67, 85, 93, 97, 112, 112, 119, 130, 144, 151, 162, 165, 175, 181, 186, 199, 210, 211, 216, 228, 233, 242, 254, 263, 263, 269, 284, 285, 293, 305, 308, 319, 344, 349, 355, 369, 380, 421, 444, 444, 452, 490, 493, 508, 512, 523, 537, 541, 721, 756, 765, 771, 780, 784, 785, 818, 818, 845, 886, 896], "q = (0, 1/2, 1/2)": [46, 53, 64, 72, 88, 91, 104, 108, 114, 141, 145, 155, 160, 160, 168, 171, 177, 188, 191, 201, 201, 205, 233, 235, 241, 251, 265, 266, 271, 285, 300, 300, 305, 315, 324, 327, 344, 355, 364, 373, 415, 431, 444, 459, 482, 492, 496, 524, 528, 536, 551, 721, 752, 756, 765, 777, 783, 795, 808, 828, 860, 878, 893], "q = (1/2, 1/2, 1/2)": [51, 62, 78, 78, 97, 97, 121, 123, 125, 131, 146, 152, 160, 176, 179, 183, 197, 198, 201, 205, 208, 218, 226, 235, 240, 250, 252, 258, 269, 282, 292, 294, 294, 314, 317, 338, 351, 354, 360, 381, 418, 433, 452, 458, 480, 480, 498, 521, 526, 541, 542, 723, 736, 756, 762, 785, 797, 813, 815, 851, 856, 867, 872], "q = (1/2, 0, 0)": [60, 74, 75, 93, 100, 111, 112, 120, 132, 136, 138, 149, 156, 160, 168, 177, 179, 186, 201, 206, 208, 216, 219, 222, 246, 246, 257, 260, 273, 275, 290, 291, 301, 303, 326, 335, 341, 355, 365, 404, 407, 439, 445, 467, 491, 497, 503, 517, 521, 543, 543, 723, 740, 760, 767, 790, 793, 793, 815, 847, 858, 874, 877], "q = (1/2, 1/2, 0)": [61, 81, 84, 88, 92, 108, 116, 126, 130, 132, 136, 150, 162, 165, 170, 177, 185, 190, 201, 201, 221, 227, 231, 232, 239, 250, 251, 265, 266, 286, 287, 290, 313, 313, 315, 330, 341, 343, 365, 398, 404, 435, 454, 454, 472, 493, 507, 520, 529, 534, 547, 721, 737, 762, 774, 782, 790, 813, 815, 853, 855, 868, 869], "q = (1/2, 0, 1/2)": [71, 78, 85, 90, 94, 102, 104, 116, 125, 129, 131, 145, 149, 167, 174, 179, 187, 188, 204, 207, 213, 214, 229, 233, 238, 244, 257, 258, 272, 278, 285, 291, 301, 302, 323, 346, 349, 360, 364, 380, 416, 440, 450, 471, 488, 494, 499, 519, 520, 536, 541, 726, 734, 764, 772, 780, 793, 798, 813, 850, 862, 866, 878]}, "dispersion_cm-1": {"(ζ, 0, 0)": {"ζ = 0": [0, 0, 0, 66, 76, 85, 100, 109, 121, 134, 136, 140, 163, 165, 174, 182, 186, 188, 189, 207, 217, 222, 230, 234, 242, 254, 257, 260, 264, 279, 289, 292, 298, 312, 319, 338, 344, 345, 366, 411, 426, 431, 456, 460, 486, 493, 500, 516, 517, 543, 549, 721, 740, 758, 773, 783, 790, 798, 813, 830, 845, 881, 884], "ζ = 1/4*": [35, 46, 82, 90, 91, 97, 112, 122, 125, 133, 141, 152, 154, 158, 165, 173, 178, 183, 192, 198, 206, 217, 226, 233, 246, 247, 262, 266, 277, 281, 288, 292, 297, 302, 328, 329, 342, 353, 363, 399, 423, 436, 451, 466, 488, 492, 503, 516, 520, 541, 547, 722, 740, 759, 769, 788, 790, 800, 819, 823, 858, 878, 881], "ζ = 1/2": [60, 74, 75, 93, 100, 111, 112, 120, 132, 136, 138, 149, 156, 160, 168, 177, 179, 186, 201, 206, 208, 216, 219, 222, 246, 246, 257, 260, 273, 275, 290, 291, 301, 303, 326, 335, 341, 355, 365, 404, 407, 439, 445, 467, 491, 497, 503, 517, 521, 543, 543, 723, 740, 760, 767, 790, 793, 793, 815, 847, 858, 874, 877]}, "(0, ζ, 0)": {"ζ = 0": [0, 0, 0, 66, 76, 77, 101, 109, 121, 135, 136, 140, 163, 165, 174, 182, 186, 188, 189, 208, 217, 218, 231, 234, 246, 254, 257, 260, 271, 279, 287, 297, 298, 312, 319, 338, 345, 345, 365, 409, 426, 431, 444, 456, 485, 490, 500, 516, 525, 533, 543, 721, 751, 758, 775, 783, 787, 790, 806, 830, 840, 884, 892], "ζ = 1/4*": [30, 36, 51, 62, 78, 82, 101, 114, 126, 136, 137, 144, 159, 166, 169, 173, 180, 189, 199, 204, 209, 220, 232, 236, 240, 250, 256, 265, 275, 281, 289, 297, 298, 312, 324, 331, 342, 347, 364, 409, 423, 428, 440, 459, 487, 490, 501, 514, 526, 537, 543, 722, 747, 763, 775, 783, 787, 790, 804, 823, 850, 884, 892], "ζ = 1/2": [40, 58, 66, 70, 72, 90, 101, 121, 123, 141, 144, 147, 152, 158, 167, 174, 182, 188, 194, 196, 213, 224, 230, 236, 240, 244, 253, 268, 277, 287, 292, 299, 300, 315, 322, 329, 342, 343, 363, 411, 416, 427, 438, 459, 488, 490, 504, 510, 526, 539, 544, 721, 745, 766, 774, 784, 788, 789, 800, 822, 855, 883, 892]}, "(0, 0, ζ)": {"ζ = 0": [0, 0, 0, 66, 76, 89, 100, 109, 121, 132, 136, 139, 163, 165, 174, 182, 186, 189, 193, 208, 217, 220, 227, 234, 244, 254, 256, 260, 266, 279, 284, 290, 298, 310, 319, 338, 345, 354, 370, 408, 426, 431, 445, 456, 486, 500, 502, 516, 519, 533, 543, 721, 758, 760, 775, 781, 783, 790, 801, 830, 844, 884, 897], "ζ = 1/4*": [25, 35, 56, 63, 78, 93, 96, 113, 115, 123, 129, 144, 157, 164, 173, 181, 186, 190, 192, 202, 219, 222, 225, 230, 244, 253, 256, 265, 267, 282, 284, 291, 301, 311, 318, 341, 350, 354, 366, 395, 424, 438, 445, 454, 488, 496, 504, 515, 521, 534, 543, 721, 757, 762, 774, 780, 784, 786, 808, 826, 844, 885, 896], "ζ = 1/2": [45, 47, 62, 67, 85, 93, 97, 112, 112, 119, 130, 144, 151, 162, 165, 175, 181, 186, 199, 210, 211, 216, 228, 233, 242, 254, 263, 263, 269, 284, 285, 293, 305, 308, 319, 344, 349, 355, 369, 380, 421, 444, 444, 452, 490, 493, 508, 512, 523, 537, 541, 721, 756, 765, 771, 780, 784, 785, 818, 818, 845, 886, 896]}}, "density_of_states": {"bin_width_cm-1": 50, "percent_of_modes": [1, 8, 10, 12, 10, 11, 8, 4, 4, 6, 7, 0, 0, 0, 3, 8, 4, 4, 0]}, "mean_frequency_cm-1": 371, "mean_frequency_by_element_cm-1": {"Na": 203, "Cu": 210, "Ge": 294, "O": 465}, "debye_temperature_of_the_mean_frequency_K": 713, "widest_gap_cm-1": 166, "branch_groups": [{"branches": 51, "range_cm-1": [0, 554], "kinetic_energy_percent": {"O": 50, "Ge": 21, "Cu": 18, "Na": 12}}, {"branches": 1, "range_cm-1": [720, 726], "kinetic_energy_percent": {"O": 89, "Ge": 11}}, {"branches": 11, "range_cm-1": [734, 905], "kinetic_energy_percent": {"O": 89, "Ge": 11}}], "zero_point_energy_meV_per_atom": 69.1, "vibrational_free_energy_meV_per_atom": {"50 K": 69, "100 K": 67, "200 K": 57, "298 K": 40, "600 K": -49, "1000 K": -221}, "vibrational_entropy_J_per_K_mol_atoms": {"50 K": 1.5, "100 K": 5.4, "200 K": 13.5, "298 K": 20.3, "600 K": 35.0, "1000 K": 47.1}, "isochoric_heat_capacity_J_per_K_mol_atoms": {"50 K": 3.2, "100 K": 8.4, "200 K": 15.1, "298 K": 18.7, "600 K": 22.9, "1000 K": 24.1}, "isochoric_specific_heat_at_298_K_J_per_g_K": 0.547, "mean_on_site_force_constant_N_per_m": {"Na": 63, "Cu": 225, "Ge": 568, "O": 264}, "rms_displacement_along_one_axis_at_298_K_Å": {"Na": 0.121, "Cu": 0.09, "Ge": 0.08, "O": 0.105}, "rms_displacement_along_one_axis_at_0_K_Å": {"Na": 0.066, "Cu": 0.043, "Ge": 0.037, "O": 0.06}, "rms_displacement_by_axis_at_298_K_Å": {"Na": {"a": 0.114, "b": 0.111, "c": 0.132}, "Cu": {"a": 0.088, "b": 0.101, "c": 0.083}, "Ge": {"a": 0.075, "b": 0.086, "c": 0.079}, "O": {"a": 0.1, "b": 0.11, "c": 0.103}}}, "structure": {"cell": {"a": 5.49, "b": 6.261, "c": 7.665, "alpha": 87.75, "beta": 77.62, "gamma": 87.68}, "sites": [["Na", "2i", 0.0892, 0.2467, 0.5949], ["Cu", "1a", 0, 0, 0], ["Cu", "2i", 0.4934, 0.8386, 0.1785], ["Ge", "2i", 0.2447, 0.3964, 0.1823], ["Ge", "2i", 0.3072, 0.7804, 0.6275], ["O", "2i", 0.0632, 0.5964, 0.6802], ["O", "2i", 0.2344, 0.9927, 0.7749], ["O", "2i", 0.2678, 0.171, 0.0517], ["O", "2i", 0.2789, 0.6528, 0.0922], ["O", "2i", 0.298, 0.8826, 0.4159], ["O", "2i", 0.4163, 0.3619, 0.3559]], "relaxed_in": "r²SCAN", "starting_structure": "a measured one from the Crystallography Open Database"}, "ground_state": {"method": "r²SCAN", "program": "dft", "energy_above_hull_meV_per_atom": 32, "magnetic_order": "ferrimagnetic", "kind_of_order_is_decided_in_this_method": false}, "notes_on_the_results": {"notes": ["The zone's boundary is listed only where a wave doubles the cell. The softest mode there has 39% of its kinetic energy on Cu, 31% on Ge and 23% on O. Cu moves furthest.", "The remaining notes are on the crystal's structure and ground state.", "The magnetic order is undecided, since the lowest states are too close to rank with confidence.", "The gap depends on the order: in r²SCAN and on the same k-points, another state, with opposed spins and no net moment, has a gap that is 0.14 eV wider.", "Without a U, the gap in r²SCAN of a compound with moments on an open d shell can be several times too narrow."]}, "run_times": {"this_property": ["r²SCAN single point, 308 runs (spin-polarised): from 19 s (21 atoms, 96 k-points) to 3.6 min (42 atoms, 48 k-points) on 16 vCPUs, summing to 7.9 h.", "PBEsol+U single point, 4 runs (21 atoms, spin-polarised): from 7 s (24 k-points, light settings) to 22 s (40 k-points) on 4 vCPUs (AMD EPYC), summing to 57 s.", "PBEsol+U single point (21 atoms, 160 k-points, spin-polarised): 31 s on 16 vCPUs (Intel Xeon).", "PBEsol+U search for the lowest filling of the orbitals, 2 runs (21 atoms, 12 k-points, spin-polarised, light settings): 7 to 15 s each on 4 vCPUs (AMD EPYC).", "PBEsol+U relaxation (21 atoms, 40 k-points, spin-polarised, 7 steps): 22 s on 16 vCPUs (Intel Xeon).", "PBEsol+U single point with band energies, 3 runs (21 atoms, 160 k-points, spin-polarised): from 27 s (bands at 15 k-points) to 58 s (bands at 157 k-points) on 16 vCPUs (Intel Xeon), summing to 1.9 min.", "PBEsol+U DFPT permittivity and Born charges with their ground state (21 atoms, 60 k-points, further k-points of its own for the field's response, spin-polarised): 2.1 min on 16 vCPUs (Intel Xeon).", "phonopy, phonon spectrum and thermal properties from given force constants (21 atoms): 11 s on 4 vCPUs (AMD EPYC).", "phonopy, phonon density of states from given force constants (21 atoms): 5 s on 4 vCPUs (AMD EPYC).", "phonopy, phonon dispersion from given force constants (21 atoms): 2 s on 4 vCPUs (AMD EPYC).", "Together these used 128 vCPU-hours."]}}